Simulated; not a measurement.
{"formula": "Ce2PH2I", "space_group": "P-3m1", "property": "magnetic ground state among collinear orders", "method": {"name": "r²SCAN", "program": "dft", "known_error": "On compounds of Ce, Yb and the actinides in our tests, it told rightly whether a magnet has a net moment or is an antiferromagnet in 29 of 41, and gave moments to 30 of 43 that have no magnetic order. Its competing phases and elements may have used any of our builds. Put on one zero, their energies agreed within 0.13 meV per atom in nine of ten, but about one magnetic run in fifty ended in another state."}, "notes": ["The moments are spins alone, and a site's is that within a sphere whose radius is about 0.4 of its atom's shortest bond.", "The values with spin–orbit coupling rest on a further run, with no atom moved and the spins started along c. All the others leave it out. A small change in Ce's spin doesn't show that the coupling matters little.", "r²SCAN leaves the 4f electron of trivalent Ce at the Fermi level, which can make an insulator a metal. A partly filled 4f shell has several states in r²SCAN, and a calculation can end in one that is up to 0.1 eV per atom above the lowest.", "Beside the open 4f shell of trivalent Ce, Eu or Yb, the gap in r²SCAN usually opens at the 4f levels, and was 4 to 8 times too narrow in our tests on five oxides.", "The moment on Ce is the spin alone, without the orbital moment, which opposes the spin and is usually larger."], "caution": "Some of these results are doubtful; see the notes after them.", "values": {"magnetic_order": "antiferromagnetic", "kind_of_order_is_decided_in_this_method": false, "net_moment_μB_per_formula_unit": 0.0, "site_moments_μB": {"Ce": [0.95, -0.95]}, "with_spin_orbit": {"sizes_of_spin_moments_μB": {"Ce": 0.91}}, "without_it_on_the_same_k_points": {"sizes_of_spin_moments_μB": {"Ce": 0.93}}, "list_of_orders": [{"order": "the ground state's order (spins opposed in 2/3 of the Ce–Ce pairs at 4.07 Å, 1/3 at 4.24 Å, 2/3 at 5.58 Å and none at 6.91 Å)", "energy_meV_per_magnetic_atom": -203}, {"order": "spins opposed in 2/3 of the Ce–Ce pairs at 4.07 Å, 1/3 at 4.24 Å, 1/3 at 5.58 Å and all at 6.91 Å", "energy_meV_per_magnetic_atom": -203}, {"order": "spins opposed in 2/3 of the Ce–Ce pairs at 4.07 Å, 2/3 at 4.24 Å, 1/3 at 5.58 Å and all at 6.91 Å", "energy_meV_per_magnetic_atom": -202}, {"order": "spins opposed in 2/3 of the Ce–Ce pairs at 4.07 Å, 2/3 at 4.24 Å, 2/3 at 5.58 Å and none at 6.91 Å", "energy_meV_per_magnetic_atom": -202}, {"order": "parallel spins", "energy_meV_per_magnetic_atom": 0}]}, "structure": {"cell": {"a": 4.098, "c": 8.588}, "sites": [["Ce", "2d", "1/3", "2/3", 0.2056], ["P", "1a", 0, 0, 0], ["H", "2d", "1/3", "2/3", 0.7623], ["I", "1b", 0, 0, 0.5]], "relaxed_in": "r²SCAN", "starting_structure": "a calculated one from the Alexandria database"}, "ground_state": {"method": "r²SCAN", "program": "dft", "energy_above_hull_meV_per_atom": 12}, "notes_on_the_results": {"notes": ["By their coarse meshes of k-points, the list's energies can be several meV off.", "The magnetic order is undecided, since the states that were compared may fill their orbitals differently. The values are for the one that ends lowest. Spins are opposed in 2/3 of the Ce–Ce pairs at 4.10 Å and in 1/3 at 4.25 Å. The spins form alternating (101) layers, 3.3 Å apart. The pairs that I bridges at over 140° are Ce–I–Ce at 6.93 Å (180°), all parallel.", "This is the lowest state found from nine collinear starts. The list's distances and energies, per Ce, are from rougher runs with fewer k-points, on the structure relaxed from parallel spins. With the two compared states relaxed and with the full k-points, this state lies 174 meV per Ce below parallel spins. The list leaves out further states, from −5.6 up. In the list, the state at 0 is a metal.", "In our runs on such 4f spins, the parallel order and the best opposed one mostly lie within a few meV, so a difference this large probably comes from another filling of the 4f orbitals. So the order is in doubt."]}}